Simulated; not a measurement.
{"formula": "La4Ge2N", "space_group": "Cmce", "property": "electric field gradients and quadrupole couplings", "method": {"name": "r²SCAN", "program": "dft", "known_error": "In our tests on 74 crystals, 83 quadrupole couplings of various elements lay typically 10% from the measured ones, and within 25% four times in five, though small ones can be far off."}, "notes": ["The gradients are for atoms at rest. Vzz is the tensor's principal value of largest size. A coupling is the size of eQVzz/h, for the isotope's tabulated quadrupole moment Q (Stone, IAEA, INDC(NDS)-0833, 2021). A site's number counts its element's sites in the structure's order."], "caution": "Some of these results are doubtful; see the notes after them.", "values": {"sites": {"La1": {"Vzz_1e21_V_per_m2": -25.8, "asymmetry": 0.08, "isotope": "139La", "quadrupole_coupling_size_MHz": 129, "highest_NQR_line_MHz": 27.5}, "La2": {"Vzz_1e21_V_per_m2": -11.0, "asymmetry": 0.41, "isotope": "139La", "quadrupole_coupling_size_MHz": 55.0, "highest_NQR_line_MHz": 11.6}, "Ge": {"Vzz_1e21_V_per_m2": -4.49, "asymmetry": 0.03, "isotope": "73Ge", "quadrupole_coupling_size_MHz": 21.3, "highest_NQR_line_MHz": 3.55}, "N": {"Vzz_1e21_V_per_m2": 3.65, "asymmetry": 0.01, "Vzz_axis": "towards a neighbouring La", "isotope": "14N", "quadrupole_coupling_size_MHz": 1.81, "highest_NQR_line_MHz": 1.36}}}, "structure": {"cell": {"a": 6.852, "b": 15.816, "c": 7.161}, "sites": [["La", "8e", 0.25, 0.0181, 0.25], ["La", "8f", 0, 0.1748, 0.9451], ["Ge", "8f", 0, 0.1352, 0.5261], ["N", "4a", 0, 0, 0]], "relaxed_in": "r²SCAN", "starting_structure": "a calculated one from the Alexandria database"}, "ground_state": {"method": "r²SCAN", "program": "dft", "energy_above_hull_meV_per_atom": 50, "magnetic_order": "none"}, "notes_on_the_results": {"notes": ["Among the atoms of N, Vzz lies along 2 different directions.", "By Löwdin's projections, N's p orbital along the axis of Vzz holds 1.31 electrons, and the two across it 1.40 each on average. These counts move charge from anions to cations, so they compare only between sites with like neighbours, and to about 0.03 electron. In our tests an imbalance of under 0.2 electron followed the gradient poorly.", "At La1, La2 and Ge, a coarser mesh of k-points may change the gradient by up to a quarter, or by 0.04 × 10²¹ V/m² where it is small."]}, "run_times": {"this_property": ["r²SCAN single point with electric field gradients, 2 runs (14 atoms): 16 s (300 k-points) and 21 s (480 k-points) on 16 vCPUs (AMD EPYC).", "r²SCAN single point (14 atoms, 300 k-points): 32 s on 16 vCPUs (Intel Xeon).", "Together these used 18 vCPU-minutes."]}}